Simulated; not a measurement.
{"formula": "Ag6Mo10O33", "space_group": "P-1", "property": "cell", "units": {"volume": "Å³ per atom", "a": "Å", "b": "Å", "c": "Å", "α": "degrees", "β": "degrees", "γ": "degrees"}, "notes": ["A calculated cell leaves out zero-point and thermal expansion, unless its method names them.", "The starting structure is a calculated one from the Materials Project, with 49 atoms in the primitive cell.", "The ground states with a U are in PBE+U (U = 4.38 eV on Mo).", "A method without structure_from relaxed the crystal itself. Its time sums all of its runs on this crystal, with any search of magnetic orders. A method with structure_from starts from that ground state, whose runs its time leaves out, and so does one with relaxed_again_from, which then relaxes the crystal by its own method. Runs on elements and free atoms, which many crystals share, are mostly left out too. Machines differ, so like runs' times can differ severalfold. K-points are counted before symmetry."], "caution": "Some of these results are doubtful; see the notes after them.", "calculated": {"the local density approximation": [{"method": "LDA", "program": "dft", "caution": "Some of these results are doubtful; see the notes after them.", "values": {"volume": 12.83, "a": 7.434, "b": 8.338, "c": 11.223, "α": 74.73, "β": 75.37, "γ": 72.58}, "vCPU_hours": 1.2, "longest_run": "LDA relaxation (49 atoms, 18 k-points, 16 steps): 53 s on 16 vCPUs (AMD EPYC)"}], "GGAs": [{"method": "BLYP", "program": "dft", "caution": "Some of these results are doubtful; see the notes after them.", "values": {"volume": 16.34, "a": 7.726, "b": 8.853, "c": 12.381, "α": 87.94, "β": 76.12, "γ": 76.89}, "vCPU_hours": 1.4, "longest_run": "BLYP relaxation (49 atoms, 18 k-points, 17 steps): 79 s on 16 vCPUs (Intel Xeon)"}, {"method": "PBE", "program": "dft", "caution": "Some of these results are doubtful; see the notes after them.", "values": {"volume": 14.74, "a": 7.571, "b": 9.036, "c": 11.734, "α": 73.57, "β": 75.67, "γ": 72.33}, "vCPU_hours": 1.3, "longest_run": "PBE single point (49 atoms, 18 k-points, spin-polarised): 61 s on 16 vCPUs (Intel Xeon)"}, {"method": "PBEsol", "program": "dft", "caution": "Some of these results are doubtful; see the notes after them.", "values": {"volume": 13.68, "a": 7.498, "b": 8.673, "c": 11.444, "α": 73.64, "β": 75.44, "γ": 72.63}, "vCPU_hours": 1.1, "longest_run": "PBEsol relaxation (49 atoms, 18 k-points, 12 steps): 35 s on 16 vCPUs (AMD EPYC)"}, {"method": "revPBE", "program": "dft", "caution": "Some of these results are doubtful; see the notes after them.", "values": {"volume": 20.4, "a": 7.719, "b": 9.309, "c": 14.088, "α": 82.26, "β": 88.28, "γ": 85.23}, "vCPU_hours": 1.8, "longest_run": "revPBE relaxation (49 atoms, 18 k-points, 20 steps): 79 s on 16 vCPUs (AMD EPYC)"}, {"method": "RPBE", "program": "dft", "caution": "Some of these results are doubtful; see the notes after them.", "values": {"volume": 20.55, "a": 7.74, "b": 9.376, "c": 14.081, "α": 81.82, "β": 88.51, "γ": 84.71}, "vCPU_hours": 2.8, "longest_run": "RPBE relaxation (49 atoms, 18 k-points, 32 steps): 5.0 min on 16 vCPUs (Intel Xeon)"}], "GGAs with dispersion forces": [{"method": "PBE+D3", "program": "dft", "values": {"volume": 13.52, "a": 7.554, "b": 8.278, "c": 11.307, "α": 81.4, "β": 78.34, "γ": 74.11}, "vCPU_hours": 1.0, "longest_run": "PBE+D3 single point with band energies (49 atoms, 18 k-points, bands at 96 k-points): 38 s on 16 vCPUs (AMD EPYC)"}, {"method": "revPBE+D3", "program": "dft", "caution": "Some of these results are doubtful; see the notes after them.", "values": {"volume": 13.7, "a": 7.556, "b": 8.289, "c": 11.486, "α": 81.41, "β": 77.55, "γ": 73.76}, "vCPU_hours": 1.3, "longest_run": "revPBE+D3 single point with band energies (49 atoms, 18 k-points, bands at 96 k-points): 87 s on 16 vCPUs (Intel Xeon)", "notes_on_the_results": {"notes": ["D3's coefficients change steeply with this crystal's size, which may have given it a false cell, energy, modulus or magnetic order."]}}], "meta-GGAs": [{"method": "r²SCAN", "program": "dft", "values": {"volume": 13.31, "a": 7.527, "b": 8.18, "c": 11.269, "α": 83.68, "β": 77.36, "γ": 74.75}, "vCPU_hours": 1.0, "longest_run": "r²SCAN single point with band energies (49 atoms, 18 k-points, bands at 96 k-points): 54 s on 16 vCPUs (AMD EPYC)"}, {"method": "r²SCAN+D3", "program": "dft", "values": {"volume": 13.09, "a": 7.506, "b": 8.119, "c": 11.222, "α": 83.21, "β": 77.37, "γ": 74.42}, "vCPU_hours": 1.0, "longest_run": "r²SCAN+D3 single point with band energies (49 atoms, 18 k-points, bands at 96 k-points): 59 s on 16 vCPUs (Intel Xeon)"}, {"method": "r²SCAN+D4", "program": "dft", "values": {"volume": 13.1, "a": 7.506, "b": 8.104, "c": 11.226, "α": 83.81, "β": 77.31, "γ": 74.68}, "vCPU_hours": 1.3, "longest_run": "r²SCAN+D4 single point with band energies (49 atoms, 18 k-points, bands at 96 k-points): 53 s on 16 vCPUs (AMD EPYC)"}, {"method": "r²SCAN+rVV10", "program": "dft", "values": {"volume": 12.98, "a": 7.5, "b": 8.068, "c": 11.198, "α": 83.72, "β": 77.23, "γ": 74.56}, "vCPU_hours": 1.2, "longest_run": "r²SCAN+rVV10 single point with band energies (49 atoms, 18 k-points, bands at 96 k-points): 51 s on 16 vCPUs (AMD EPYC)"}], "functionals with a Hubbard U": [{"method": "PBE+U", "program": "dft", "caution": "Some of these results are doubtful; see the notes after them.", "values": {"volume": 14.78, "a": 7.578, "b": 9.037, "c": 11.741, "α": 73.76, "β": 75.71, "γ": 72.41}, "vCPU_hours": 2.0, "longest_run": "PBE+U relaxation (49 atoms, 18 k-points, 13 steps): 2.2 min on 16 vCPUs (Intel Xeon)"}], "hybrid functionals": [{"method": "B3LYP", "program": "dft", "caution": "Some of these results are doubtful; see the notes after them.", "values": {"volume": 15.43, "a": 7.617, "b": 8.67, "c": 12.142, "α": 91.04, "β": 75.42, "γ": 77.79}, "vCPU_hours": 4.1, "longest_run": "B3LYP relaxation (49 atoms, 12 k-points, 16 steps): 4.0 min on 32 vCPUs (AMD EPYC)"}, {"method": "HSE06", "program": "dft", "caution": "Some of these results are doubtful; see the notes after them.", "values": {"volume": 14.4, "a": 7.542, "b": 8.53, "c": 11.592, "α": 87.88, "β": 76.45, "γ": 76.84}, "vCPU_hours": 4.3, "longest_run": "HSE06 relaxation (49 atoms, 12 k-points, 16 steps): 3.8 min on 32 vCPUs (AMD EPYC)"}, {"method": "HSE06+D3", "program": "dft", "values": {"volume": 13.18, "a": 7.487, "b": 8.209, "c": 11.249, "α": 82.63, "β": 77.42, "γ": 73.71}, "vCPU_hours": 3.5, "longest_run": "HSE06+D3 relaxation (49 atoms, 12 k-points, 10 steps): 3.4 min on 32 vCPUs (Intel Xeon)"}, {"method": "HSEsol", "program": "dft", "caution": "Some of these results are doubtful; see the notes after them.", "values": {"volume": 13.5, "a": 7.45, "b": 8.562, "c": 11.297, "α": 77.78, "β": 76.2, "γ": 72.97}, "vCPU_hours": 75, "longest_run": "HSEsol relaxation (49 atoms, 12 k-points, 22 steps): 2.0 h on 32 vCPUs (Intel Xeon)"}, {"method": "PBE0", "program": "dft", "caution": "Some of these results are doubtful; see the notes after them.", "values": {"volume": 14.39, "a": 7.508, "b": 9, "c": 11.542, "α": 75.23, "β": 76.08, "γ": 71.74}, "vCPU_hours": 6.7, "longest_run": "PBE0 relaxation (49 atoms, 12 k-points, 15 steps): 7.1 min on 32 vCPUs (AMD EPYC)"}, {"method": "r²SCAN0", "program": "dft", "values": {"volume": 13.29, "a": 7.491, "b": 8.245, "c": 11.275, "α": 83.03, "β": 77.04, "γ": 74}, "vCPU_hours": 4.3, "longest_run": "r²SCAN0 relaxation (49 atoms, 12 k-points, 10 steps): 4.5 min on 32 vCPUs (Intel Xeon)"}, {"method": "r²SCANh", "program": "dft", "values": {"volume": 13.3, "a": 7.511, "b": 8.204, "c": 11.275, "α": 83.41, "β": 77.25, "γ": 74.47}, "vCPU_hours": 3.9, "longest_run": "r²SCANh relaxation (49 atoms, 12 k-points, 8 steps): 3.9 min on 32 vCPUs (Intel Xeon)"}]}, "notes_on_the_results": {"notes_on_several_methods": [{"methods": ["LDA", "BLYP", "PBE", "PBEsol", "revPBE", "RPBE", "PBE+U", "B3LYP", "HSE06", "HSEsol", "PBE0"], "note": "Its relaxation moved far from the starting structure, so its bonding may differ from the real crystal's."}]}}